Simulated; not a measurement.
{"formula": "La7Pt2Au2", "space_group": "Imm2", "property": "magnetic ground state among collinear orders", "method": {"name": "r²SCAN", "program": "dft", "known_error": "On metals with no moment on V to Ni or in an f shell in our tests, it told rightly whether a magnet has a net moment or is an antiferromagnet in 4 of 7, gave moments to 7 of 18 that have no magnetic order, and made weak magnets' moments several times too large. Its competing phases and elements may have used any of our builds. Put on one zero, their energies agreed within 0.13 meV per atom in nine of ten, but about one magnetic run in fifty ended in another state."}, "notes": ["The moments are spins alone, and a site's is that within a sphere whose radius is about 0.4 of its atom's shortest bond.", "A label such as La1 counts that element's sites, in the structure's order.", "The values with spin–orbit coupling rest on a further run, with no atom moved and the spins started along c. All the others leave it out.", "The polarisation is averaged over about 0.1 eV.", "r²SCAN can give a metal moments that are too large, or that the real one lacks, and can choose the wrong order."], "caution": "Some of these results are doubtful; see the notes after them.", "structure": {"cell": {"a": 4.082, "b": 16.436, "c": 10.041}, "sites": [["La", "2a", 0, 0, 0], ["La", "4d", 0, 0.1067, 0.3664], ["La", "4d", 0, 0.307, 0.581], ["La", "4d", 0, 0.384, 0.2178], ["Pt", "2a", 0, 0, 0.6295], ["Pt", "2b", 0, 0.5, 0.7136], ["Au", "4d", 0, 0.2382, 0.8717]], "relaxed_in": "r²SCAN", "starting_structure": "a calculated one from the Alexandria database"}, "values": {"magnetic_order": "ferromagnetic", "kind_of_order_is_decided_in_this_method": false, "net_moment_μB_per_formula_unit": 1.07, "magnetisation_T": 0.037, "site_moments_μB": {"La1": 0.16, "La3": 0.08}, "spin_polarisation_at_fermi_level_percent": 7, "with_spin_orbit": {"net_spin_moment_μB_per_formula_unit": 0.94}, "without_it_on_the_same_k_points": {"net_spin_moment_μB_per_formula_unit": 0.98}, "list_of_orders": [{"order": "parallel spins", "energy_meV_per_magnetic_atom": 0}, {"order": "no moments", "energy_meV_per_magnetic_atom": 45}]}, "ground_state": {"method": "r²SCAN", "program": "dft", "energy_above_hull_meV_per_atom": 43}, "notes_on_the_results": {"notes": ["A rougher run with slight opposed spins ended close enough in energy to parallel spins that those may not be the lowest, so the kind of order isn't decided.", "By their coarse meshes of k-points, the list's energies can be several meV off.", "This is the lowest state found from five collinear starts. The list's distances and energies, per magnetic atom, are from rougher runs with fewer k-points, on the structure relaxed from parallel spins. With the two compared states relaxed and with the full k-points, the best other state lies 40 meV per magnetic atom higher. Most of the moment lies outside the spheres of the atoms that count as magnetic, so these energies aren't couplings between those atoms' spins. One rougher run, whose opposed spins are slight within the atomic spheres, ended 7.7 meV per magnetic atom above parallel spins, and isn't counted among the other states. So parallel spins may lead by less or not at all. The atoms that count as magnetic here are 1/7 of the La."]}}